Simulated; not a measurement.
{"formula": "LiAg2(BF4)F2", "space_group": "P1", "property": "relaxed structure and formation energy", "method": {"name": "r²SCAN", "program": "dft", "known_error": "On oxides and halides in our tests, it missed measured formation enthalpies by 0.07 eV per atom and volumes by 1% on average. Its competing phases and elements may have used any of our builds. Put on one zero, their energies agreed within 0.13 meV per atom in nine of ten, but about one magnetic run in fifty ended in another state."}, "notes": ["The hull is built from a list of measured and predicted phases of these elements, in the same method. Most of those were relaxed by a learned potential and then loosely by DFT, which in a few left the potential's cell as it was.", "In our tests the cohesive energies of 22 transition metals missed by 0.4 eV per atom on average, and a compound carries its elements' errors in proportion.", "A label such as Ag1 counts that element's sites, in the structure's order.", "The formation energy is relative to bcc Li, fcc Ag, α-rhombohedral B and F₂ molecules.", "Our list of phases has no other structure of this formula, so none was compared.", "r²SCAN puts Cu's and Ag's filled d levels too high, so such a compound's gap is typically 1 to 2 eV too narrow, and can close."], "caution": "Some of these results are doubtful; see the notes after them.", "values": {"formation_energy_eV_per_atom": -2.323, "energy_above_hull_meV_per_atom": 55, "cohesive_energy_eV_per_atom": 4.2, "band_gap_eV": 2.2, "gap_is_direct": true, "least_direct_gap_eV": 2.2, "density_g_per_cm3": 4.55, "volume_Å3_per_atom": 12.69, "magnetic_order": "none", "dimensions_of_bonding": 3, "is_polar": true, "nearest_neighbours_Å": {"B–F": 1.39, "Li–F": 1.83, "Ag–F": 2.19}, "neighbours": {"Li": "5 F (4 at 1.83 to 2.04 and 1 at 2.48 Å) [1 more F at 2.83 Å]", "Ag1": "6 F (2 at 2.24 to 2.25 and 4 at 2.61 to 2.88 Å, the nearest two 166° apart) and 2 Ag at 2.98 and 3.00 Å [2 more F at 3.08 to 3.11 Å]", "Ag2": "5 F (2 at 2.19 to 2.20 and 3 at 2.63 to 2.74 Å, the nearest two 162° apart) and 2 Ag at 2.98 and 3.00 Å [1 more F at 3.13 Å]", "B": "4 F (1 at 1.39, 2 at 1.40 and 1 at 1.42 Å)", "F1": "1 Li at 1.83 Å and 2 Ag at 2.20 and 2.24 Å", "F2": "1 B at 1.40 Å and 1 Li at 1.94 Å", "F3": "1 B at 1.40 Å, 1 Li at 2.04 Å and 1 Ag at 2.67 Å", "F4": "1 B at 1.42 Å and 4 Ag at 2.61 to 2.87 Å", "F5": "1 B at 1.39 Å, 1 Li at 2.48 Å and 1 Ag at 2.67 Å", "F6": "1 Li at 1.83 Å and 3 Ag (1 at 2.19, 1 at 2.25 and 1 at 2.88 Å)"}, "shortest_distances_of_other_pairs_Å": {"Li–Ag": 3.29}, "lowest_mixture_of_other_formulas": [{"formula": "AgBF4", "space_group": "Pnma", "share_of_atoms": 0.6, "formation_energy_eV_per_atom": -2.519, "structure_is_from": "the Materials Project"}, {"formula": "AgF", "space_group": "P6_3/mmc", "share_of_atoms": 0.2, "formation_energy_eV_per_atom": -1.159, "structure_is_from": "our own calculations"}, {"formula": "LiF", "space_group": "Fm-3m", "share_of_atoms": 0.2, "formation_energy_eV_per_atom": -3.171, "structure_is_from": "the Materials Project"}], "energy_above_that_mixture_meV_per_atom": 55}, "structure": {"cell": {"a": 4.406, "b": 4.934, "c": 6.003, "alpha": 78.6, "beta": 82.99, "gamma": 87.92}, "sites": [["Li", "1a", 0, 0, 0], ["Ag", "1a", 0.3687, 0.9288, 0.5041], ["Ag", "1a", 0.8761, 0.5114, 0.5435], ["B", "1a", 0.4643, 0.4665, 0.0605], ["F", "1a", -0.0536, 0.0748, 0.6964], ["F", "1a", 0.3433, 0.2361, 0.0018], ["F", "1a", 0.33, 0.7101, 0.9512], ["F", "1a", 0.404, 0.4466, 0.3005], ["F", "1a", 0.778, 0.4705, 0.9962], ["F", "1a", 0.8218, 0.8952, 0.2942]], "relaxed_in": "r²SCAN", "before_relaxation": {"source": "a calculated one from the Alexandria database", "space_group": "P1", "cell": {"a": 4.794, "b": 5.196, "c": 6.242, "alpha": 73.87, "beta": 78.8, "gamma": 89}, "sites": [["Li", "1a", 0, 0, 0], ["Ag", "1a", 0.3764, 0.8169, 0.5062], ["Ag", "1a", 0.9294, 0.4149, 0.4993], ["B", "1a", 0.5043, 0.373, 0.0571], ["F", "1a", 0.0253, 0.0155, 0.693], ["F", "1a", 0.3569, 0.1524, 0.0294], ["F", "1a", 0.4021, 0.616, 0.9425], ["F", "1a", 0.4634, 0.3506, 0.2944], ["F", "1a", 0.7991, 0.3558, 0.9725], ["F", "1a", 0.8233, 0.8034, 0.2974]]}}, "notes_on_the_results": {"notes": ["DFT reaches this structure both by itself and after a learned potential has taken the relaxation's first steps. No distortion of lower symmetry was looked for, except any that an order of spins or orbitals brings, so the crystal may be unstable against one.", "The crystal's relaxation moved far from the starting structure.", "Through its 5 F, Li shares edges with 2 Ag, and corners with 3 Ag and 3 B. Through its 6 F, Ag1 shares edges with 1 Li and 3 Ag, and corners with 2 Li, 5 Ag (Ag–F–Ag 89 to 128°) and 3 B. Through its 5 F, Ag2 shares edges with 1 Li and 3 Ag, and corners with 1 Li, 3 Ag (Ag–F–Ag 89 to 110°) and 3 B. Through its 4 F, B shares corners with 3 Li and 6 Ag.", "The AgF in the mixture lies 20 meV per atom below a measured form, which is in space group Fm-3m (COD 9008598).", "No moments survive from a start with parallel spins.", "The band gap is direct, at Γ."]}, "run_times": {"relaxation_and_ground_state": ["The learned potential PET-MAD, first guess at the structure, which DFT may not use (10 atoms): 13 s on 4 vCPUs (AMD EPYC).", "r²SCAN single point, 2 runs (10 atoms, spin-polarised): 22 s (75 k-points) and 23 s (80 k-points) on 4 vCPUs (Intel Xeon).", "r²SCAN single point (10 atoms, 330 k-points): 10 s on 16 vCPUs (Intel Xeon).", "r²SCAN relaxation (10 atoms, 80 k-points, 10 steps): 13 s on 16 vCPUs (Intel Xeon).", "r²SCAN relaxation, 2 runs (10 atoms, 48 k-points): 9 s (2 steps) and 25 s (9 steps) on 4 vCPUs (Intel Xeon).", "r²SCAN single point with band energies (10 atoms, 75 k-points, bands at 244 k-points): 15 s on 16 vCPUs (Intel Xeon).", "r²SCAN single point with band energies (10 atoms, 75 k-points, bands at 7 k-points): 9 s on 4 vCPUs (Intel Xeon).", "Together these used 17 vCPU-minutes."]}}